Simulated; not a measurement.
{"formula": "ThGeO4", "space_group": "I4_1/a", "property": "surface energy and band edges", "of": {"face": "(1 0 1)", "termination": "O, with Ge at 0.33 Å beneath it as cut"}, "method": {"name": "r²SCAN on a slab, with HSE06 for the band edges that are marked so", "program": "dft", "known_error": "In our tests on ten faces, ionisation energies were on average 0.4 eV off in HSE06 and 0.8 in r²SCAN, and up to 1.1 and 1.7 too low (MgO), and seven faces' affinities 0.3 and 0.4 eV off on average, and up to 0.9 and 1.2; the surface energy is untested."}, "notes": ["The band edges are the crystal's own, and leave out the face's states in the gap.", "The cut breaks 6.1 Ge–O (1.77 Å) and 6.1 Th–O (2.39 Å) bonds per nm², for the two new faces together.", "The slab is bare and stoichiometric. A learned potential (PET-OMat) chose its cut and starting positions, from which r²SCAN relaxed it, with its middle held. A reconstruction may have been missed.", "The values leave out spin–orbit coupling.", "The remaining notes are on the crystal's structure and ground state.", "The gap in r²SCAN is typically 20 to 30% too narrow, by our tests."], "structure": {"origin_choice": 2, "cell": {"a": 5.152, "c": 11.546}, "sites": [["Th", "4a", 0, 0.25, 0.125], ["Ge", "4b", 0, 0.25, 0.625], ["O", "16f", 0.1486, 0.0044, 0.2962]], "relaxed_in": "r²SCAN", "starting_structure": "a calculated one from the Materials Project", "slab": {"atoms": 60, "thickness_A": 23.5, "surface_cell": {"a": 5.15, "b": 6.83, "gamma": 112.2}}}, "values": {"surface_energy_J_per_m2": 1.3, "ionisation_energy_eV": 7.71, "electron_affinity_eV": 2.83, "ionisation_energy_hse06_eV": 8.52, "electron_affinity_hse06_eV": 2.44, "gap_at_face_eV": 4.34, "filled_surface_states_above_valence_top_eV": 0.54, "tensile_surface_stress_averaged_over_directions_N_per_m": -1.3, "outer_atoms_move_out_from_slab_middle_A": {"O": 0.04}}, "ground_state": {"method": "r²SCAN", "program": "dft", "energy_above_hull_meV_per_atom": 0, "magnetic_order": "none"}, "notes_on_the_results": {"notes": ["Relaxing forms new Ge–O bonds of 1.91 Å in place of severed ones."]}, "run_times": {"this_property": ["The learned potential PET-OMat, first guess at the structure, which DFT may not use (12 atoms): 8 s on 4 vCPUs (AMD EPYC).", "The learned potential PET-OMat, screening and relaxations of candidate slabs, 3 runs (at most 128 atoms): from 2.5 min (1 face) to 9.2 min (12 faces) on 16 vCPUs (AMD EPYC), summing to 14 min.", "r²SCAN relaxation in a fixed cell, 2 runs (cell with vacuum): 39 s (36 atoms, 9 k-points, 7 steps) and 62 s (24 atoms, 16 k-points, 5 steps) on 4 vCPUs.", "r²SCAN single point, 4 runs: from 5 s (12 atoms, 80 k-points) to 31 s (24 atoms, 16 k-points, cell with vacuum) on 4 vCPUs, summing to 69 s.", "r²SCAN relaxation in a fixed cell, 4 runs (cell with vacuum): from 21 s (60 atoms, 9 k-points, 7 steps) to 85 s (60 atoms, 12 k-points, 6 steps) on 16 vCPUs, summing to 2.6 min.", "r²SCAN single point, 4 runs (cell with vacuum): from 8 s (36 atoms, 16 k-points) to 18 s (60 atoms, 12 k-points) on 16 vCPUs (AMD EPYC), summing to 45 s.", "r²SCAN single point, 4 runs: from 8 s (12 atoms, 72 k-points) to 33 s (36 atoms, 6 k-points, cell with vacuum) on 4 vCPUs, summing to 69 s.", "r²SCAN single point with band energies, 3 runs (cell with vacuum): from 23 s (36 atoms, 16 k-points, bands at 38 k-points) to 87 s (60 atoms, 12 k-points, bands at 29 k-points) on 16 vCPUs, summing to 2.3 min.", "r²SCAN single point with band energies, 2 runs (12 atoms, bands at 1 k-point): 5 s (32 k-points) and 5 s (4×4×4 k-mesh) on 4 vCPUs (AMD EPYC).", "HSE06 single point with band energies (12 atoms, 32 k-points, bands at 3 k-points): 21 s on 16 vCPUs (AMD EPYC).", "HSE06 single point, 3 runs (cell with vacuum): from 19 s (36 atoms, 4 k-points) to 29 s (36 atoms, 6 k-points) on 16 vCPUs (AMD EPYC), summing to 68 s.", "Together these used 6.0 vCPU-hours.", "These runs were for 3 cuts of its faces together."]}}